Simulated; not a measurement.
{"film": "amorphous In–Zn oxide (In:Zn = 5:1)", "defect": "none", "method": "Plane-wave PAW DFT in VASP 6.6.1, with the potentials In_d, Ga_d_GW, Zn, O and H, at 450 eV, in a periodic amorphous cell of about 72 metal atoms, made self-consistent at the one k-point (¼, ¼, ¼). Each run begins with a rough one in PBEsol, which in a charged cell gives a BRMIX warning, as it starts from neutral atoms. Every run is a single point at a structure that r²SCAN relaxed in our DFT code, in a cell that a learned potential had quenched. The O K edge is the absorption of X-rays by one O's 1s electron, in the dipole approximation, as the mean of three polarisations. The cell is made self-consistent, without spin, with a whole 1s electron or half of one taken from that O and from the cell, in the meta-GGA r²SCAN or LAK. With that density held, the empty levels are found at four special k-points. A line's energy is its level, plus the cost in total energy of the whole hole in the same functional, plus one constant for each method, which puts crystalline ZnO's highest peak at 537.6 eV, the median of seven published spectra, which span 1.1 eV. Lines are Gaussians, 1 eV wide at half height, and there are no vibrations or excitations of a second electron. Everything is for 528 to 548 eV. The edge is where the cross-section first reaches 0.25 Mb, the mean energy is weighted by it, and a peak is a maximum that stands out by 3% of the highest. An initial-state shift is the depth of r²SCAN's 1s level with no hole, less the mean in the perfect cell. The O were drawn at random. In, Ga and Zn count as bonded to O within 2.65, 2.35 and 2.5 Å, and to H within 2.45, 2.2 and 2.25, and H to O within 1.3.", "film's_making": "The film is modelled by 7 cubic, periodic and stoichiometric cells of 174 atoms, with no surface and no hydrogen of their own. A learned potential cooled each from a melt, at 30 K/ps from 1,900 to 700 K, at no pressure. Most compositions were cooled more slowly, but those like this one then tend to crystallise. 1 more of this film's cells was dropped for beginning to crystallise. r²SCAN relaxed the cells to zero pressure, though a cube keeps a shear stress of about 1 GPa, and aged them: it put a vacancy (neutral, and +2) or a proton at each O, or a hydride beside each metal atom, relaxed, undid that and relaxed again, and kept any form that was over 0.04 eV lower with no O–O or metal–metal bond. A wider search can still find lower ones. A sputtered or ALD film isn't made so, and its structure may differ.", "known_errors": "At three sites in r²SCAN with a whole hole, a 3×3×3 mesh in place of the four k-points changed the cross-section by 1% on average, and moved the edge and peaks by at most 0.1 eV, though a faint peak can come or go. No larger cell was tried, and no second code has repeated a spectrum.", "lab_check": "Six measured peaks of crystalline β-Ga₂O₃, In₂O₃ and Mg(OH)₂ were compared with our nearest ones. On the scale that we had fixed beforehand, from the highest peaks of ZnO and MgO, r²SCAN's with a whole hole were 1.0 eV off on average, or 30% of the peaks' spacing, which misses our bar of 15%. That matched different peaks of MgO, so after seeing the spectra we set the scale here on ZnO alone. On it the miss is 0.5 eV (15%) with a whole hole in either functional, which is no fresh test. Half a hole does as well on the oxides, but gives no separate first peak in the hydroxide. The heights weren't checked, and we found no measured spectrum of a film like these or of a defect.", "series": "O K edges: perfect cells of amorphous In–Zn oxide (In:Zn = 5:1)", "cell": {"name": "cell 2", "atoms": "In60 Zn12 O102", "side_Å": 13.31, "film's_density_g/cm³": 6.63}, "atoms": [{"O": "atom 75", "neighbours_(and_how_many_O_each_metal_has)": "Zn at 2.05 Å (4 O), In at 2.09 Å (6 O), In at 2.09 Å (6 O), In at 2.19 Å (6 O)", "initial-state_shift_in_r²SCAN_eV": 0.01, "cross-section_in_Mb_at_every_0.5_eV_from_528_eV": {"r²SCAN, whole hole": "0.00 0.00 0.00 0.00 0.01 0.03 0.08 0.18 0.42 0.82 1.01 0.94 0.82 0.64 0.53 0.52 0.58 0.62 0.61 0.59 0.59 0.59 0.59 0.55 0.55 0.60 0.64 0.62 0.59 0.56 0.52 0.48 0.45 0.42 0.36 0.33 0.35 0.39 0.41 0.41 0.42"}, "peaks_in_eV_(and_Mb)": {"r²SCAN, whole hole": "533.0 (1.01), 536.6 (0.62), 541.0 (0.64)", "r²SCAN, half a hole": "533.2 (1.14), 536.8 (0.73), 540.7 (0.75)", "LAK, whole hole": "532.8 (0.94), 536.5 (0.60), 541.0 (0.59)"}, "edge_eV": {"r²SCAN, whole hole": 531.7, "r²SCAN, half a hole": 531.6, "LAK, whole hole": 531.59}, "mean_energy_eV": {"r²SCAN, whole hole": 538.81, "r²SCAN, half a hole": 538.91, "LAK, whole hole": 538.81}}, {"O": "atom 112", "neighbours_(and_how_many_O_each_metal_has)": "In at 2.05 Å (5 O), In at 2.06 Å (5 O), In at 2.14 Å (5 O)", "initial-state_shift_in_r²SCAN_eV": -0.33, "cross-section_in_Mb_at_every_0.5_eV_from_528_eV": {"r²SCAN, whole hole": "0.00 0.00 0.00 0.00 0.02 0.06 0.15 0.33 0.57 0.78 0.89 0.84 0.76 0.67 0.58 0.58 0.66 0.69 0.65 0.63 0.60 0.58 0.59 0.56 0.51 0.49 0.52 0.53 0.45 0.36 0.33 0.36 0.38 0.36 0.36 0.34 0.33 0.34 0.36 0.36 0.38"}, "peaks_in_eV_(and_Mb)": {"r²SCAN, whole hole": "533.0 (0.89), 536.3 (0.69), 541.3 (0.53), 543.9 (0.38)", "r²SCAN, half a hole": "533.6 (0.93), 536.1 (0.81), 538.9 (0.73), 541.1 (0.70), 543.5 (0.44)", "LAK, whole hole": "533.0 (0.89), 536.3 (0.65), 541.4 (0.52), 543.7 (0.37)"}, "edge_eV": {"r²SCAN, whole hole": 531.29, "r²SCAN, half a hole": 531.19, "LAK, whole hole": 531.21}, "mean_energy_eV": {"r²SCAN, whole hole": 538.37, "r²SCAN, half a hole": 538.5, "LAK, whole hole": 538.28}}, {"O": "atom 126", "neighbours_(and_how_many_O_each_metal_has)": "In at 2.07 Å (6 O), In at 2.07 Å (6 O), In at 2.15 Å (6 O)", "initial-state_shift_in_r²SCAN_eV": -0.23, "cross-section_in_Mb_at_every_0.5_eV_from_528_eV": {"r²SCAN, whole hole": "0.00 0.00 0.00 0.01 0.03 0.07 0.15 0.28 0.46 0.70 0.98 1.21 1.11 0.89 0.71 0.63 0.60 0.55 0.56 0.64 0.63 0.52 0.47 0.49 0.51 0.49 0.44 0.42 0.37 0.33 0.37 0.38 0.33 0.29 0.28 0.29 0.32 0.33 0.31 0.31 0.33"}, "peaks_in_eV_(and_Mb)": {"r²SCAN, whole hole": "533.6 (1.22), 537.7 (0.66), 540.0 (0.51), 543.3 (0.39)", "r²SCAN, half a hole": "534.0 (1.31), 537.5 (0.82), 543.0 (0.47), 545.8 (0.38)", "LAK, whole hole": "533.7 (1.20), 537.7 (0.62), 540.2 (0.50), 543.3 (0.38)"}, "edge_eV": {"r²SCAN, whole hole": 531.41, "r²SCAN, half a hole": 531.35, "LAK, whole hole": 531.42}, "mean_energy_eV": {"r²SCAN, whole hole": 537.97, "r²SCAN, half a hole": 538.09, "LAK, whole hole": 537.98}}, {"O": "atom 142", "neighbours_(and_how_many_O_each_metal_has)": "In at 2.06 Å (5 O), In at 2.10 Å (5 O), In at 2.18 Å (5 O)", "initial-state_shift_in_r²SCAN_eV": -0.19, "cross-section_in_Mb_at_every_0.5_eV_from_528_eV": {"r²SCAN, whole hole": "0.00 0.00 0.00 0.01 0.04 0.11 0.26 0.52 0.79 0.88 0.74 0.63 0.56 0.54 0.50 0.47 0.50 0.51 0.54 0.62 0.70 0.76 0.74 0.68 0.61 0.52 0.48 0.47 0.47 0.50 0.50 0.45 0.41 0.40 0.39 0.37 0.38 0.41 0.43 0.41 0.39"}, "peaks_in_eV_(and_Mb)": {"r²SCAN, whole hole": "532.4 (0.88), 538.6 (0.76), 542.7 (0.51), 546.9 (0.43)", "r²SCAN, half a hole": "532.4 (0.92), 538.7 (0.89), 542.5 (0.61)", "LAK, whole hole": "532.3 (0.85), 538.6 (0.72), 542.5 (0.50), 547.0 (0.43)"}, "edge_eV": {"r²SCAN, whole hole": 530.96, "r²SCAN, half a hole": 530.75, "LAK, whole hole": 530.9}, "mean_energy_eV": {"r²SCAN, whole hole": 538.64, "r²SCAN, half a hole": 538.7, "LAK, whole hole": 538.62}}, {"O": "atom 125", "neighbours_(and_how_many_O_each_metal_has)": "Zn at 1.95 Å (4 O), In at 2.06 Å (5 O), In at 2.13 Å (6 O)", "initial-state_shift_in_r²SCAN_eV": -0.65, "cross-section_in_Mb_at_every_0.5_eV_from_528_eV": {"r²SCAN, whole hole": "0.00 0.00 0.00 0.01 0.03 0.09 0.22 0.42 0.66 0.76 0.68 0.63 0.66 0.71 0.71 0.65 0.58 0.57 0.62 0.70 0.78 0.75 0.64 0.55 0.49 0.43 0.39 0.39 0.39 0.41 0.40 0.38 0.37 0.34 0.33 0.35 0.40 0.45 0.44 0.44 0.48"}, "peaks_in_eV_(and_Mb)": {"r²SCAN, whole hole": "532.4 (0.76), 534.8 (0.72), 538.1 (0.79), 546.6 (0.45)", "r²SCAN, half a hole": "532.4 (0.77), 534.7 (0.85), 538.2 (0.93), 542.2 (0.53)", "LAK, whole hole": "532.4 (0.75), 534.5 (0.69), 538.1 (0.74)"}, "edge_eV": {"r²SCAN, whole hole": 531.09, "r²SCAN, half a hole": 530.95, "LAK, whole hole": 531.0}, "mean_energy_eV": {"r²SCAN, whole hole": 538.53, "r²SCAN, half a hole": 538.55, "LAK, whole hole": 538.49}}, {"O": "atom 150", "neighbours_(and_how_many_O_each_metal_has)": "In at 2.08 Å (5 O), In at 2.11 Å (5 O), In at 2.27 Å (6 O), In at 2.27 Å (5 O)", "initial-state_shift_in_r²SCAN_eV": 0.44, "cross-section_in_Mb_at_every_0.5_eV_from_528_eV": {"r²SCAN, whole hole": "0.00 0.00 0.00 0.00 0.00 0.01 0.05 0.15 0.36 0.63 0.94 1.18 1.13 0.85 0.69 0.78 0.80 0.59 0.50 0.63 0.69 0.60 0.54 0.51 0.48 0.46 0.42 0.41 0.40 0.37 0.34 0.34 0.32 0.30 0.31 0.33 0.37 0.41 0.44 0.42 0.43"}, "peaks_in_eV_(and_Mb)": {"r²SCAN, whole hole": "533.7 (1.20), 535.8 (0.83), 537.9 (0.69)", "r²SCAN, half a hole": "533.7 (1.30), 535.6 (1.00), 537.7 (0.86)", "LAK, whole hole": "533.7 (1.16), 535.7 (0.79), 537.9 (0.64)"}, "edge_eV": {"r²SCAN, whole hole": 531.77, "r²SCAN, half a hole": 531.61, "LAK, whole hole": 531.72}, "mean_energy_eV": {"r²SCAN, whole hole": 538.37, "r²SCAN, half a hole": 538.44, "LAK, whole hole": 538.36}}, {"O": "atom 105", "neighbours_(and_how_many_O_each_metal_has)": "In at 2.08 Å (6 O), In at 2.22 Å (6 O), Zn at 2.25 Å (5 O), In at 2.27 Å (6 O)", "initial-state_shift_in_r²SCAN_eV": -0.29, "cross-section_in_Mb_at_every_0.5_eV_from_528_eV": {"r²SCAN, whole hole": "0.00 0.00 0.00 0.01 0.03 0.09 0.23 0.41 0.66 0.87 0.91 0.81 0.68 0.58 0.51 0.56 0.54 0.47 0.53 0.66 0.71 0.66 0.62 0.67 0.78 0.86 0.73 0.50 0.38 0.32 0.32 0.36 0.36 0.34 0.34 0.33 0.31 0.30 0.30 0.32 0.33"}, "peaks_in_eV_(and_Mb)": {"r²SCAN, whole hole": "532.9 (0.91), 535.7 (0.57), 537.9 (0.71), 540.5 (0.86), 543.7 (0.37)", "r²SCAN, half a hole": "533.0 (0.98), 535.3 (0.66), 537.9 (0.76), 540.3 (1.08), 543.2 (0.46)", "LAK, whole hole": "532.8 (0.87), 535.6 (0.56), 537.9 (0.68), 540.5 (0.82), 543.7 (0.36)"}, "edge_eV": {"r²SCAN, whole hole": 531.08, "r²SCAN, half a hole": 530.83, "LAK, whole hole": 531.02}, "mean_energy_eV": {"r²SCAN, whole hole": 538.3, "r²SCAN, half a hole": 538.37, "LAK, whole hole": 538.29}}, {"O": "atom 93", "neighbours_(and_how_many_O_each_metal_has)": "In at 2.09 Å (5 O), In at 2.11 Å (5 O), In at 2.35 Å (6 O), In at 2.39 Å (6 O)", "initial-state_shift_in_r²SCAN_eV": 0.62, "cross-section_in_Mb_at_every_0.5_eV_from_528_eV": {"r²SCAN, whole hole": "0.00 0.00 0.00 0.00 0.00 0.02 0.07 0.18 0.37 0.72 1.12 1.25 1.12 0.83 0.63 0.71 0.89 0.92 0.80 0.62 0.50 0.47 0.46 0.43 0.41 0.40 0.36 0.31 0.25 0.21 0.21 0.24 0.28 0.35 0.39 0.38 0.37 0.37 0.38 0.39 0.39"}, "peaks_in_eV_(and_Mb)": {"r²SCAN, whole hole": "533.4 (1.25), 536.3 (0.93)", "r²SCAN, half a hole": "533.6 (1.22), 536.2 (1.19)", "LAK, whole hole": "533.4 (1.23), 536.3 (0.89)"}, "edge_eV": {"r²SCAN, whole hole": 531.72, "r²SCAN, half a hole": 531.56, "LAK, whole hole": 531.72}, "mean_energy_eV": {"r²SCAN, whole hole": 537.99, "r²SCAN, half a hole": 538.03, "LAK, whole hole": 537.98}}], "mean_spectrum_of_those_atoms": {"cross-section_in_Mb_at_every_0.5_eV_from_528_eV": {"r²SCAN, whole hole": "0.00 0.00 0.00 0.01 0.02 0.06 0.15 0.31 0.53 0.77 0.91 0.93 0.85 0.71 0.61 0.61 0.65 0.62 0.60 0.63 0.65 0.62 0.58 0.56 0.54 0.53 0.50 0.45 0.41 0.38 0.37 0.37 0.36 0.35 0.34 0.34 0.35 0.38 0.38 0.38 0.39", "r²SCAN, half a hole": "0.00 0.00 0.01 0.02 0.05 0.11 0.20 0.35 0.56 0.76 0.91 0.99 0.96 0.82 0.74 0.76 0.76 0.72 0.73 0.76 0.77 0.75 0.72 0.69 0.69 0.66 0.61 0.55 0.50 0.47 0.47 0.45 0.43 0.41 0.39 0.39 0.41 0.42 0.42 0.42 0.44", "LAK, whole hole": "0.00 0.00 0.00 0.01 0.02 0.07 0.17 0.33 0.55 0.76 0.87 0.90 0.85 0.71 0.60 0.60 0.62 0.58 0.57 0.61 0.62 0.58 0.55 0.52 0.52 0.51 0.49 0.44 0.41 0.38 0.37 0.37 0.35 0.34 0.34 0.34 0.35 0.37 0.38 0.38 0.39"}, "peaks_in_eV_(and_Mb)": {"r²SCAN, whole hole": "533.3 (0.94), 536.0 (0.65), 537.9 (0.65)", "r²SCAN, half a hole": "533.6 (1.00), 537.9 (0.77)", "LAK, whole hole": "533.4 (0.91), 535.9 (0.62), 537.8 (0.62)"}, "edge_eV": {"r²SCAN, whole hole": 531.34, "r²SCAN, half a hole": 531.19, "LAK, whole hole": 531.28}, "mean_energy_eV": {"r²SCAN, whole hole": 538.38, "r²SCAN, half a hole": 538.45, "LAK, whole hole": 538.36}}, "run_times": ["r²SCAN ground state, with core levels and field gradients, in VASP (174 atoms): 627 s on 16 vCPUs (AMD EPYC).", "r²SCAN single point with a core hole, and its absorption at that density, in VASP, 8 runs (174 atoms): 1,316 to 2,564 s each on 16 vCPUs (AMD EPYC, Intel Xeon).", "r²SCAN single point with half a core hole, and its absorption at that density, in VASP, 8 runs (174 atoms): 1,823 to 2,911 s each on 16 vCPUs (AMD EPYC, Intel Xeon).", "LAK single point with a core hole, and its absorption at that density, in VASP, 8 runs (174 atoms): 2,318 to 3,556 s each on 16 vCPUs (AMD EPYC, Intel Xeon).", "LAK ground state, with core levels and field gradients, in VASP (174 atoms): 980 s on 16 vCPUs (AMD EPYC)."]}